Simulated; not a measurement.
{"title": "The residual resistivity of Ti (hcp) with H between the sites, 6.2 for each 100 of all its sites", "composition, at.%": {"Ti": 94.1, "H": 5.9}, "the perfect crystal": "Ti (hcp), P6_3/mmc (194)", "series": ["The residual resistivity of Ti (hcp) with H between the sites", "The residual resistivity of Ti (hcp) with defects, about 6 for each 100 of all the crystal's sites", "The residual resistivity of conductors with H between the sites, about 6 for each 100 of all the crystal's sites"], "method": "The Kubo–Greenwood formula, summed by our own script on the levels and velocities of plane-wave PAW DFT in VASP 6.6.1, in r²SCAN, PBEsol and LDA, all on structures that PBEsol relaxed at 400 eV on 2×2×2 k-points. Each method has one self-consistent run on each cell, on 8 other inequivalent k-points, at 400 eV, with a Gaussian smearing of 0.1 eV and the PBE PAW datasets H and Ti_pv. The runs have no spin, and no moments were tried. A periodic cell conducts perfectly by itself, so each one's conductivity, as a mean over directions, was summed with an added scattering rate η of 0.1 to 0.5 eV (a Lorentzian's half width), and fitted to 1/(ρ + aη) + cη. The result is the cells' mean ρ, and the extrapolation is our own. The atoms are at rest, so it leaves out phonons, as well as grain boundaries, surfaces, spin–orbit coupling and localisation beyond the cell.", "structures found by": "Three supercells of different shapes each had 192 Ti sites. In each, 12 H atoms were put at random, but at least 2.1 Å apart, on images of one place. That place is the lowest that the learned potential PET-MAD found for a lone one, by relaxing it from 4 holes and points between neighbours. Each cell was shaken and relaxed on PET-MAD, and PBEsol then relaxed its atoms and its cell. The disorder is frozen in, and wasn't annealed. We didn't calculate whether the crystal would hold so much, or would hold it in this form, so a real film may instead have other defects, clusters or a second phase.", "our tests": "We compared about 680 of our results with about 3 defects for each 100 sites, in PBEsol, with the dilute limit by another method and program, which they needn't match exactly. In hosts with ample carriers, about 530 defects with no spin gave a median of 0.99 times that limit, with four fifths between 0.78 and 1.22 times, and all between 0.3 and 2.5. Another 70 weak scatterers, whose limit is under 5 µΩ·cm, gave 0.8 to 2.3 times, and 34 that were run with spin 0.2 to 1.9. In semimetals and other hosts with few carriers, 46 gave 0.1 to 3.3 times. That leaves out the cases that we call unresolved and ten whose guests lay in another place, and no larger amount was compared. The functionals share these errors, so their spread is no bound on them.", "lab check": "This method narrowly passed its lab check on crystals. r²SCAN (or PBEsol, for three with moments) was off by a factor of 1.32 on average, where our limit for passing is 1.35, against the measured residual resistivities of 21 crystals with 2 to 26% of vacancies or solutes. It gave 0.6 to 1.3 times the measured value, but 3.5 times for one nitride whose perfect crystal is unstable. It put in the right order all ten pairs that differ only in amount, and whose measured values differ by over 20%. None had interstitials or exchanged atoms, and none was of NiAl, TiN, Ru, Mo, Rh or Ir.", "doubts": ["The perfect crystal should give zero, but gives 4.4 µΩ·cm in r²SCAN, 6.5 µΩ·cm in PBEsol and 6.9 µΩ·cm in LDA, as the fit can take low transitions between a crystal's own bands for scattering. This value may be too high by about as much.", "Some of these results are doubtful; see the notes after them."], "the methods' range, as % of their mean": 21, "each element's rough share of the states at the Fermi level within the atoms' spheres, in r²SCAN, %": {"Ti": 100, "H": 0}, "the first cell": {"vectors, Å": [[11.658, 0.05, 9.219], [-5.862, -10.048, 9.206], [5.782, -10.009, -9.214]], "atoms, Å": [["H", 5.81, -5.0, -0.01], ["H", 1.43, -2.52, 0.01], ["H", 1.42, -12.54, 9.2], ["H", 5.77, -15.01, 4.61], ["H", -2.95, -10.04, 9.21], ["H", 7.25, -12.5, 0.0], ["H", 7.22, -17.51, 4.61], ["H", 7.24, -12.49, 9.22], ["H", 7.26, -12.49, 2.3], ["H", 2.87, -10.0, 13.82], ["H", 4.34, -7.5, 6.91], ["H", 13.09, -2.46, 6.91], ["Ti", 1.37, -15.89, 1.14], ["Ti", 2.83, -16.71, 3.44], ["Ti", -0.08, -13.37, 1.15], ["Ti", 1.41, -14.2, 3.45], ["Ti", -0.08, -13.39, 5.76], ["Ti", 1.46, -14.21, 8.04], ["Ti", -1.49, -10.87, 5.72], ["Ti", -0.02, -11.65, 8.01], ["Ti", -2.95, -8.4, 5.76], ["Ti", -1.43, -9.18, 8.04], ["Ti", 2.81, -18.36, 1.15], ["Ti", 4.3, -19.18, 3.43], ["Ti", 4.23, -15.9, 5.75], ["Ti", 5.79, -16.67, 8.04], ["Ti", 2.84, -13.38, 1.14], ["Ti", 4.28, -14.18, 3.46], ["Ti", 2.81, -13.35, 5.75], ["Ti", 4.33, -14.19, 8.01], ["Ti", 1.4, -10.88, 1.14], ["Ti", 2.88, -11.69, 3.43], ["Ti", 1.43, -10.84, 5.74], ["Ti", 2.96, -11.64, 8.06], ["Ti", 1.38, -10.86, 10.36], ["Ti", 2.87, -11.7, 12.66], ["Ti", -0.05, -8.36, 1.14], ["Ti", 1.43, -9.18, 3.43], ["Ti", -0.03, -8.37, 5.73], ["Ti", 1.43, -9.16, 8.06], ["Ti", -0.04, -8.35, 10.36], ["Ti", 1.4, -9.18, 12.65], ["Ti", -1.49, -5.88, 5.75], ["Ti", -0.01, -6.66, 8.05], ["Ti", 4.25, -15.88, 1.14], ["Ti", 5.73, -16.69, 3.44], ["Ti", 2.83, -13.37, -3.46], ["Ti", 4.3, -14.2, -1.18], ["Ti", 7.26, -15.84, 5.78], ["Ti", 8.7, -16.65, 8.09], ["Ti", 5.64, -13.43, 1.15], ["Ti", 7.3, -14.13, 3.46], ["Ti", 5.79, -13.32, 5.76], ["Ti", 7.26, -14.19, 8.08], ["Ti", 5.71, -13.39, 10.36], ["Ti", 7.23, -14.16, 12.66], ["Ti", 4.32, -10.87, -3.46], ["Ti", 5.76, -11.66, -1.14], ["Ti", 4.28, -10.83, 1.14], ["Ti", 5.78, -11.64, 3.42], ["Ti", 4.33, -10.89, 5.74], ["Ti", 5.77, -11.62, 8.07], ["Ti", 4.32, -10.83, 10.41], ["Ti", 5.83, -11.69, 12.67], ["Ti", 2.86, -8.37, -3.47], ["Ti", 4.35, -9.17, -1.17], ["Ti", 2.88, -8.34, 1.16], ["Ti", 4.34, -9.16, 3.47], ["Ti", 2.82, -8.38, 5.76], ["Ti", 4.35, -9.2, 8.06], ["Ti", 2.88, -8.37, 10.39], ["Ti", 4.43, -9.12, 12.67], ["Ti", 8.7, -18.31, 5.78], ["Ti", 10.15, -19.18, 8.07], ["Ti", 1.42, -5.88, 1.17], ["Ti", 2.9, -6.67, 3.48], ["Ti", 1.41, -5.83, 5.75], ["Ti", 2.86, -6.64, 8.07], ["Ti", 7.19, -15.88, 1.17], ["Ti", 8.75, -16.63, 3.44], ["Ti", -0.07, -3.38, 1.16], ["Ti", 1.44, -4.16, 3.46], ["Ti", 5.76, -13.35, -3.45], ["Ti", 7.23, -14.2, -1.13], ["Ti", 10.13, -15.82, 10.38], ["Ti", -0.06, -16.7, 3.45], ["Ti", 8.7, -13.33, 5.78], ["Ti", 10.18, -14.15, 8.06], ["Ti", 8.71, -13.36, 10.38], ["Ti", -1.5, -14.2, 3.46], ["Ti", 7.24, -10.77, 1.15], ["Ti", 8.76, -11.64, 3.44], ["Ti", 7.24, -10.85, 5.75], ["Ti", 8.76, -11.62, 8.07], ["Ti", 7.24, -10.8, 10.37], ["Ti", 8.71, -11.64, 12.66], ["Ti", 7.22, -10.81, 14.98], ["Ti", -2.81, -11.68, 8.02], ["Ti", 5.77, -8.35, -3.47], ["Ti", 7.24, -9.14, -1.16], ["Ti", 5.79, -8.37, 1.17], ["Ti", 7.27, -9.14, 3.46], ["Ti", 5.82, -8.35, 5.75], ["Ti", 7.29, -9.15, 8.06], ["Ti", 5.8, -8.32, 10.35], ["Ti", 7.27, -9.14, 12.66], ["Ti", 5.82, -8.33, 14.99], ["Ti", -4.41, -9.17, 8.07], ["Ti", 4.32, -5.85, -3.45], ["Ti", 5.81, -6.7, -1.16], ["Ti", 4.27, -5.86, 1.16], ["Ti", 5.81, -6.64, 3.45], ["Ti", 4.34, -5.81, 5.76], ["Ti", 5.87, -6.62, 8.04], ["Ti", 4.37, -5.82, 10.35], ["Ti", 5.83, -6.64, 12.66], ["Ti", 10.13, -15.84, 5.78], ["Ti", 11.59, -16.66, 8.07], ["Ti", -2.98, -13.4, 5.73], ["Ti", 4.33, -4.16, -1.16], ["Ti", 2.88, -3.37, 1.17], ["Ti", 4.36, -4.15, 3.46], ["Ti", 2.88, -3.33, 5.76], ["Ti", 4.39, -4.14, 8.05], ["Ti", 8.76, -13.4, 1.15], ["Ti", 10.18, -14.16, 3.46], ["Ti", 1.37, -0.84, 1.16], ["Ti", 2.9, -1.65, 3.44], ["Ti", 7.22, -10.86, -3.44], ["Ti", 8.74, -11.63, -1.14], ["Ti", -0.1, -18.39, 1.17], ["Ti", 7.25, -9.18, -5.76], ["Ti", 11.61, -13.32, 5.76], ["Ti", 1.4, -14.19, -1.15], ["Ti", 10.18, -10.81, 1.16], ["Ti", 11.63, -11.64, 3.46], ["Ti", 10.15, -10.82, 5.76], ["Ti", 11.63, -11.63, 8.05], ["Ti", 10.17, -10.81, 10.37], ["Ti", -0.01, -11.7, 3.45], ["Ti", 8.68, -8.35, -3.44], ["Ti", 10.17, -9.15, -1.15], ["Ti", 8.69, -8.34, 1.16], ["Ti", 10.18, -9.14, 3.46], ["Ti", 8.71, -8.32, 5.76], ["Ti", 10.19, -9.13, 8.06], ["Ti", 8.7, -8.33, 10.37], ["Ti", -1.48, -9.17, 3.44], ["Ti", 1.37, -15.89, 5.76], ["Ti", 8.73, -6.66, -1.15], ["Ti", 7.27, -5.86, 1.16], ["Ti", 8.73, -6.64, 3.46], ["Ti", 7.27, -5.81, 5.75], ["Ti", 8.74, -6.64, 8.07], ["Ti", 7.26, -5.82, 10.36], ["Ti", 8.72, -6.64, 12.68], ["Ti", 13.03, -15.82, 5.77], ["Ti", 2.86, -16.7, -1.17], ["Ti", 5.73, -3.32, 1.16], ["Ti", 7.29, -4.13, 3.44], ["Ti", 5.81, -3.33, 5.76], ["Ti", 7.28, -4.13, 8.07], ["Ti", 11.59, -13.33, 1.16], ["Ti", 13.07, -14.15, 3.46], ["Ti", -1.47, -10.89, 10.36], ["Ti", 5.82, -1.64, 3.45], ["Ti", 10.12, -10.84, -3.45], ["Ti", 11.62, -11.64, -1.16], ["Ti", 13.06, -10.8, 5.76], ["Ti", 2.88, -11.68, -1.17], ["Ti", 11.61, -8.31, 1.14], ["Ti", 13.08, -9.12, 3.44], ["Ti", 11.62, -8.32, 5.76], ["Ti", 1.44, -9.19, -1.15], ["Ti", 10.16, -5.81, 1.16], ["Ti", 11.63, -6.64, 3.45], ["Ti", 10.17, -5.82, 5.76], ["Ti", 11.65, -6.61, 8.07], ["Ti", 10.16, -5.81, 10.39], ["Ti", -0.02, -6.68, 3.45], ["Ti", 2.91, -13.39, 10.36], ["Ti", 10.19, -4.12, 3.46], ["Ti", 8.71, -3.33, 5.77], ["Ti", 10.16, -4.15, 8.07], ["Ti", 8.72, -3.31, 10.38], ["Ti", -1.46, -4.17, 3.47], ["Ti", 7.23, -0.84, 5.76], ["Ti", 8.76, -1.62, 8.06], ["Ti", 13.06, -10.82, 1.15], ["Ti", 14.52, -11.64, 3.47], ["Ti", 5.69, -18.4, 5.76], ["Ti", 13.09, -9.12, -1.16], ["Ti", 14.52, -8.31, 1.16], ["Ti", 4.33, -9.17, -5.76], ["Ti", 7.2, -15.87, 10.38], ["Ti", 14.57, -6.62, 3.46], ["Ti", 13.07, -5.81, 5.74], ["Ti", 2.86, -6.68, -1.17], ["Ti", 11.59, -3.32, 5.78], ["Ti", 1.46, -4.24, -1.15], ["Ti", 4.34, -10.85, 14.96], ["Ti", 11.59, -1.59, 8.07], ["Ti", 15.95, -10.81, 1.18], ["Ti", 5.79, -11.68, -5.75]]}, "notes_on_the_results": {"doubts": ["In r²SCAN, PBEsol and LDA a higher range of η moves the value by over 20%."]}, "run_times": ["relaxations with the learned potential PET-MAD, and not DFT, 5 runs (57 to 204 atoms): 22 to 36 s each on 4 vCPUs (AMD EPYC, Intel Xeon).", "PBEsol relaxation, in VASP, 8 runs (192 to 204 atoms): 767 to 3,919 s each on 32 vCPUs (AMD EPYC, Intel Xeon).", "r²SCAN single point with optical matrix elements, in VASP, 6 runs (192 to 204 atoms): 4,012 to 5,761 s each on 32 vCPUs (AMD EPYC, Intel Xeon).", "PBEsol single point with optical matrix elements, in VASP, 6 runs (192 to 204 atoms): 3,166 to 7,373 s each on 32 vCPUs (AMD EPYC, Intel Xeon).", "LDA single point with optical matrix elements, in VASP, 6 runs (192 to 204 atoms): 2,793 to 5,344 s each on 32 vCPUs (AMD EPYC)."]}